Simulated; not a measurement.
{"material": "amorphous Al₅₇Zn₃₇Si₆ oxide", "nominal_atomic_percent": {"Al": 24.31, "O": 57.36, "Si": 2.56, "Zn": 15.78}, "how_its_cells_were_made": "The learned potential PET-MAD-S 1.6 cooled 6 melts of about 99 atoms (starting temperature 3100 to 3500 K) at 68 to 76 K/ps, with its pressure corrected to DFT's, to 45% of their starting temperature, and then to 300 K in a few ps. VASP, in r²SCAN+rVV10 without spin, then relaxed each glass's atoms and volume at 0 K. Springs kept the hot anions from pairing. So fast a quench leaves more disorder than a real glass has, and the composition may really crystallise or unmix.", "cell": "Number 4 of 6. One cell's values scatter about the glass's.", "atoms_in_the_cell": {"Al": 24, "O": 56, "Si": 2, "Zn": 16}, "structure": {"method": "A learned potential's quench, last relaxed in r²SCAN+rVV10 by our DFT code.", "cubic_cell_side_angstrom": 10.322, "positions_angstrom": {"Al": [[1.69, 0.51, 5.74], [0.65, 5.37, 1.61], [9.33, 9.23, 4.08], [6.74, 2.69, 5.24], [8.01, 0.35, 1.68], [5.98, 0.95, 7.85], [6.33, 9.07, 5.38], [5.22, 0.84, 3.13], [8.57, 1.97, 9.33], [2.38, 0.47, 1.26], [6.46, 7.74, 0.86], [3.03, 7.58, 1.1], [6.06, 5.11, 3.25], [6.65, 6.87, 8.41], [8.45, 5.22, 0.04], [9.77, 7.27, 8.43], [4.56, 9.15, 9.57], [9.62, 1.58, 4.37], [2.81, 1.07, 8.14], [0.5, 2.86, 7.03], [4.62, 6.06, 6.01], [2.87, 5.58, 3.96], [3.96, 2.88, 5.47], [10.17, 2.44, 1.67]], "O": [[2.4, 9.48, 4.85], [6.54, 6.78, 2.48], [6.66, 10.1, 6.74], [10.15, 10.13, 5.34], [7.94, 3.55, 10.16], [1.22, 5.32, 3.27], [5.03, 3.58, 9.68], [2.84, 6.45, 5.64], [1.54, 6.61, 0.79], [2.23, 0.59, 9.84], [3.03, 3.73, 4.22], [1.72, 10.14, 7.4], [2.99, 3.81, 1.02], [9.0, 0.35, 3.13], [4.74, 8.5, 0.98], [9.17, 0.36, 8.48], [10.18, 8.16, 3.01], [1.81, 2.61, 8.19], [9.97, 8.48, 9.69], [3.79, 1.05, 2.16], [2.44, 5.36, 8.63], [7.89, 8.58, 4.75], [0.67, 7.35, 7.23], [0.2, 4.46, 6.36], [1.26, 1.51, 2.1], [6.13, 8.47, 9.2], [9.55, 5.64, 9.04], [5.25, 2.03, 4.46], [4.45, 0.31, 8.55], [5.49, 4.24, 1.82], [6.96, 4.17, 4.36], [8.16, 7.7, 7.77], [8.22, 1.78, 5.38], [9.67, 2.98, 3.27], [3.2, 7.97, 9.35], [4.16, 5.99, 0.22], [3.16, 7.12, 2.86], [6.54, 1.23, 1.99], [3.2, 1.52, 6.31], [4.81, 6.41, 7.97], [7.06, 5.37, 7.44], [7.06, 6.36, 10.13], [9.12, 1.37, 0.68], [5.77, 7.46, 5.85], [6.13, 2.43, 6.93], [2.05, 9.09, 1.5], [4.73, 5.77, 4.17], [0.72, 2.01, 5.49], [6.91, 1.21, 9.32], [5.43, 9.58, 3.94], [9.35, 2.81, 7.98], [7.68, 9.06, 1.04], [9.0, 6.08, 4.72], [0.38, 3.83, 0.74], [4.42, 4.32, 6.4], [9.25, 5.88, 1.5]], "Si": [[3.57, 6.4, 9.03], [4.43, 4.39, 0.62]], "Zn": [[6.39, 2.55, 0.54], [4.94, 7.77, 3.41], [8.63, 0.3, 6.64], [8.51, 6.77, 3.06], [1.55, 5.64, 6.91], [0.18, 8.06, 1.1], [1.92, 8.3, 6.29], [0.63, 10.02, 9.03], [7.83, 6.82, 5.94], [1.78, 3.77, 9.71], [8.81, 4.6, 7.51], [1.79, 8.49, 3.39], [5.66, 4.04, 7.91], [10.06, 4.56, 4.39], [7.99, 9.34, 9.3], [2.71, 2.73, 2.67]]}}, "density": {"method": "The volume that VASP's r²SCAN+rVV10 gave after the learned potential's quench.", "known_error": "It was 4% from the measured density (root mean square) in 45 oxide glasses and dense films.", "g_per_cm3": 4.0}, "thermal_conductivity": {"method": "Calculated by the harmonic theory of Allen and Feldman, in r²SCAN+rVV10 without spin, by our plane-wave PAW DFT code. That relaxed the cell's atoms again at its volume, to 0.003 eV/Å, and found its force constants by perturbation theory, at 500 eV and Γ. They were interpolated to 4×4×4 wavevectors, with the long-ranged forces of the Born charges. A mode's diffusivity sums its couplings to the others by the heat flux, and we gave that sum's delta function a Gaussian's standard deviation of 1.4 meV, which is four spacings of the lower half of the modes. The modes have Bose–Einstein statistics, and the structure is frozen at every temperature. Anharmonicity, the long free paths of sound waves, any electrons' heat and a film's interfaces are left out.", "known_error": "It usually reads low, and it failed its check on films. For about 55 bulk oxide glasses at room temperature, it gave a median 0.8 of the measured value, and 0.65 to 1.1 for eight in ten. About a quarter of those were measured as diffusivities, which we multiplied by our own heat capacities. For 19 oxide and nitride films the median was 0.8 too, but that range was 0.5 to 1.6, and it predicted the changes between one laboratory's films no better than assuming none. In–Zn and In–Ga–Zn oxides read 0.45 to 0.75, and no oxide of Hf or Zr could be checked. Other temperatures are nearly unchecked, and the cold values can be much lower still, as Si₃N₄'s was at 100 K.", "at_300_k_w_per_m_k": 1.02, "along_x_y_and_z_at_300_k_w_per_m_k": [0.99, 0.999, 1.06], "by_temperature_w_per_m_k": {"100 K": 0.449, "150 K": 0.662, "200 K": 0.82, "250 K": 0.934, "300 K": 1.02, "400 K": 1.12, "500 K": 1.18, "600 K": 1.22}}, "dielectric_response": {"method": "Perturbation theory in r²SCAN+rVV10 by our DFT code, on a shifted 2×2×2 mesh, with the ions' part from the harmonic modes at Γ. One soft mode can dominate that part in a cell.", "known_error": "These weren't themselves checked against measurements. In 356 oxide cells both constants were a median 2% above those of a method in VASP, whose static constant erred by about 25% against measured oxides. That one was 1.6 to 1.8 times too high for five of nine films with much La or Zr, and only 0.4 to 0.6 of the four highest measured constants, those of Nb₂O₅, SrTa₂O₆, LaLuO₃ and a bismuth borate.", "electronic_dielectric_constant": 3.13, "static_dielectric_constant": 9.77, "mean_born_charges_e": {"Al": 2.75, "O": -1.88, "Si": 3.14, "Zn": 2.08}}, "run_times": ["r²SCAN+rVV10 relaxation, perturbation theory with a field and Allen–Feldman sums in our DFT code (98 atoms): 476 s on 16 vCPUs (AMD EPYC)."]}